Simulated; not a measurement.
{"formula": "Ag2Au2Zn", "space_group": "C2/c", "property": "Mössbauer parameters", "of": {"nucleus": "197Au"}, "method": {"name": "r²SCAN", "program": "dft", "known_error": "Those of linear gold(I) were 11 to 38% too small, and those of square-planar gold(III) up to 1.9 mm/s off, most of all where the measured one is near zero."}, "notes": ["Spin–orbit coupling is left out, which can move the gradients at and beside Au. In our tests it moved some heavy elements' by next to nothing, and Bi's in Bi₂Se₃ by over half.", "Where the asymmetry is near 1, the signs and Vzz's axis say little."], "values": {"sites": {"Au": {"isomer_shift_mm_per_s": null, "quadrupole_splitting_mm_per_s": -0.58, "Vzz_1e21_V_per_m2": -4.87, "asymmetry": 0.88, "Vzz_axis": "at 83° to its shortest bond (to Zn)"}}}, "structure": {"cell": {"a": 9.767, "b": 5.066, "c": 7.372, "beta": 113.44}, "sites": [["Ag", "8f", 0.0992, 0.1563, 0.4503], ["Au", "8f", 0.1938, 0.3462, 0.1434], ["Zn", "4e", 0, 0.6513, 0.25]], "relaxed_in": "r²SCAN", "starting_structure": "a calculated one from the Alexandria database"}, "ground_state": {"method": "r²SCAN", "program": "dft", "energy_above_hull_meV_per_atom": 34, "magnetic_order": "none"}, "notes_on_the_results": {"notes": ["The parameters are for atoms at rest. Velocities are for the γ ray of 77.3 keV. The splitting has the sign of eQVzz, for the ground level's tabulated quadrupole moment Q of +547 mb (Stone, IAEA, INDC(NDS)-0833, 2021).", "At Au the isomer shift comes out as +1.24 mm/s.", "By Löwdin's projections in the DFT code, Au's d orbitals hold 9.80 electrons, and dxy + dx²−y² − (dxz + dyz)/2 − dz² is 0.00, with z along the axis of Vzz. These counts move charge from anions to cations, so they compare only between sites with like neighbours, and to about 0.03 electron. A positive imbalance makes Vzz more positive, but uneven p orbitals, which aren't counted, often outweigh it.", "The isomer shift is against a source in Pt, from the density at the nucleus by a straight line that is fitted to the measured shifts of 12 sites. It misses those by nearly a fifth of their range, so the shift isn't given as a value."]}, "run_times": {"this_property": ["r²SCAN single point with electric field gradients (10 atoms, 2,560 k-points): 51 s on 16 vCPUs (Intel Xeon).", "r²SCAN single point with electric field gradients on a coarser k-mesh as a check (10 atoms, 1,176 k-points): 25 s on 16 vCPUs (Intel Xeon).", "r²SCAN single point (10 atoms, 540 k-points): 23 s on 16 vCPUs (AMD EPYC).", "Together these used 26 vCPU-minutes."]}}